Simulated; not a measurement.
{"formula": "ZnSnN2", "space_group": "I-42d", "property": "infrared spectrum", "method": {"name": "r²SCAN, from the harmonic vibrations at Γ and the Born charges", "program": "dft", "known_error": "In our tests of r²SCAN on 200 measured infrared and Raman lines of 41 crystals, half of the frequencies were within 1.6% and nine in ten within 7%, soft ones worst, but no intensity was compared with a measurement."}, "notes": ["By symmetry, the optical modes are A1 + 3B1, seen in Raman spectra alone; 3B2 + 6E, seen in both Raman and infrared spectra; and 2A2, seen in neither.", "The lines are at their harmonic, transverse frequencies. Stability away from Γ wasn't calculated. Only some are described one by one, mostly the strongest. Intensities are areas, averaged over directions and for a mole of the formula as it's written. A relative one has the largest as 100, and is null where symmetry forbids the line. Brackets give the direction of the field that is absorbed. Only the main shares of the kinetic energy are given. A line with no motion named may still stretch bonds.", "The values leave out spin–orbit coupling."], "caution": "Some of these results are doubtful; see the notes after them.", "values": {"infrared_active_lines": 9, "strongest_line_cm-1": 436, "its_intensity_km_per_mol": 1104, "total_intensity_km_per_mol": 3660, "highest_polar_longitudinal_frequency_cm-1": 686, "lines": [{"frequency_cm-1": 142, "symmetry": "E (⊥ c)", "relative_intensity": 0, "raman_active": true, "kinetic_energy": "Zn 50%, Sn 44%"}, {"frequency_cm-1": 225, "symmetry": "E (⊥ c)", "relative_intensity": 3, "raman_active": true, "kinetic_energy": "Zn 58%, Sn 41%"}, {"frequency_cm-1": 436, "symmetry": "E (⊥ c)", "relative_intensity": 100, "raman_active": true, "kinetic_energy": "N 91%", "motion": "stretches Zn–N"}, {"frequency_cm-1": 439, "symmetry": "B2 (∥ c)", "relative_intensity": 81, "raman_active": true, "kinetic_energy": "N 89%", "motion": "stretches Zn–N"}, {"frequency_cm-1": 520, "symmetry": "E (⊥ c)", "relative_intensity": 80, "raman_active": true, "kinetic_energy": "N 90%", "motion": "stretches Sn–N and Zn–N"}, {"frequency_cm-1": 622, "symmetry": "E (⊥ c)", "relative_intensity": 33, "raman_active": true, "kinetic_energy": "N 94%", "motion": "stretches Sn–N"}, {"frequency_cm-1": 635, "symmetry": "B2 (∥ c)", "relative_intensity": 34, "raman_active": true, "kinetic_energy": "N 94%", "motion": "stretches Sn–N"}, {"frequency_cm-1": 662, "symmetry": "A2", "relative_intensity": null, "raman_active": false, "kinetic_energy": "N 100%", "motion": "stretches Sn–N"}], "all_absorbing_lines_cm-1": [142, 155, 178, 225, 436, 439, 520, 622, 635], "their_relative_intensities": [0, 0, 0, 3, 100, 81, 80, 33, 34]}, "structure": {"cell": {"a": 4.746, "c": 9.574}, "sites": [["Zn", "4a", 0, 0, 0], ["Sn", "4b", 0, 0, 0.5], ["N", "8d", 0.2469, 0.25, 0.125]], "relaxed_in": "r²SCAN", "starting_structure": "a calculated one from the Open Quantum Materials Database"}, "ground_state": {"method": "r²SCAN", "program": "dft", "energy_above_hull_meV_per_atom": 8, "magnetic_order": "none"}, "notes_on_the_results": {"notes": ["The second strongest line, at 439 cm⁻¹, is 81% as strong as the strongest, so a small error could make them change places.", "The Born charges, as means over directions and each element's atoms, are 2.14 for Zn, 3.35 for Sn and −2.75 for N.", "The remaining notes are on the crystal's structure and ground state.", "The crystal lies 8 meV per atom above another structure of this formula, one from the Materials Project in space group Pna2_1.", "In r²SCAN, a gap as narrow as this crystal's is often half the real one, or less."]}, "run_times": {"this_property": ["r²SCAN DFPT Γ-point phonons, permittivity and Born charges with their ground state (8 atoms, 400 k-points, 8,736-point k-mesh for the field's response in a reduced basis): 37 min on 32 vCPUs (Intel Xeon).", "r²SCAN DFPT permittivity and Born charges with their ground state (8 atoms, 1,600 k-points, 13,824-point k-mesh for the field's response in a reduced basis): 51 min on 32 vCPUs (Intel Xeon).", "Together these used 47 vCPU-hours."]}}